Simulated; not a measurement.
{"series": "Ions by the loss of vinyl from Si(vinyl)X3, in the gas", "what_changes": "the ligand X", "about": "These values are gathered from the members' own records, and the series may have further members that aren't given here. A pair of members is compared in the methods that have both. The methods disagree on it if two put it in opposite orders, each by more than any stated margin, and it's otherwise too close to tell if one is within that margin. Signs are counted likewise. A percentage is null where the mean size is within the margin. Agreement between methods doesn't show that they're right.", "quantities": [{"quantity": "the threshold at 0 K of dissociative attachment, with the electron on what is lost, in eV", "methods_and_checks": ["A threshold is the least energy that an electron has to bring for the parts at rest, with no barrier or resonance calculated, and a negative one means that the step gives out energy. Single points in PySCF, in a triple-zeta basis with diffuse functions (quadruple zeta for CCSD(T)), on ωB97X-D3(BJ) structures, with a shared spin–orbit shift and, unless the value is vertical, zero-point energy. A member may never have been made. Each ion has the lowest form that any start reached. Other isomers weren't searched for, and may lie lower. Thresholds of attachment aren't checked against measurements."], "members": [{"member": "e⁻ + SiH3(vinyl) → SiH3 + C2H3⁻ (X = H)", "ωB97M-V": 3.43, "PBE0-D3(BJ)": 3.41, "r²SCAN-D4": 3.29, "B2GP-PLYP-D3(BJ)": 3.46, "CCSD(T)": 3.4}, {"member": "e⁻ + SiMe3(vinyl) → SiMe3 + C2H3⁻ (X = Me)", "ωB97M-V": 3.66, "PBE0-D3(BJ)": 3.59, "r²SCAN-D4": 3.49, "B2GP-PLYP-D3(BJ)": 3.66, "CCSD(T)": 3.63}, {"member": "e⁻ + Si(vinyl)F3 → SiF3 + C2H3⁻ (X = F)", "ωB97M-V": 3.99, "PBE0-D3(BJ)": 3.94, "r²SCAN-D4": 3.83, "B2GP-PLYP-D3(BJ)": 3.99, "CCSD(T)": 3.98}, {"member": "e⁻ + Si(vinyl)Cl3 → SiCl3 + C2H3⁻ (X = Cl)", "ωB97M-V": 3.65, "PBE0-D3(BJ)": 3.61, "r²SCAN-D4": 3.48, "B2GP-PLYP-D3(BJ)": 3.68, "CCSD(T)": 3.66}], "agreement": {"margin": 0.05, "all methods": {"on_each_member's_sign": {"agree": 4, "disagree": 0}, "on_each_pair's_order": {"agree": 5, "disagree": 0, "too_close_to_tell": 1}}, "PBE0-D3(BJ) against ωB97M-V": {"on_each_member's_sign": {"agree": 4, "disagree": 0}, "on_each_pair's_order": {"agree": 5, "disagree": 0, "too_close_to_tell": 1}, "mean_difference": -0.045, "mean_absolute_difference_as_percent_of_the_mean_size": 1.2, "mean_absolute_difference_in_changes_between_members_as_percent_of_their_mean_size": 9.5}, "r²SCAN-D4 against ωB97M-V": {"on_each_member's_sign": {"agree": 4, "disagree": 0}, "on_each_pair's_order": {"agree": 5, "disagree": 0, "too_close_to_tell": 1}, "mean_difference": -0.16, "mean_absolute_difference_as_percent_of_the_mean_size": 4.3, "mean_absolute_difference_in_changes_between_members_as_percent_of_their_mean_size": 5.9}, "B2GP-PLYP-D3(BJ) against ωB97M-V": {"on_each_member's_sign": {"agree": 4, "disagree": 0}, "on_each_pair's_order": {"agree": 5, "disagree": 0, "too_close_to_tell": 1}, "mean_difference": 0.015, "mean_absolute_difference_as_percent_of_the_mean_size": 0.4, "mean_absolute_difference_in_changes_between_members_as_percent_of_their_mean_size": 7.1}, "CCSD(T) against ωB97M-V": {"on_each_member's_sign": {"agree": 4, "disagree": 0}, "on_each_pair's_order": {"agree": 5, "disagree": 0, "too_close_to_tell": 1}, "mean_difference": -0.015, "mean_absolute_difference_as_percent_of_the_mean_size": 0.5, "mean_absolute_difference_in_changes_between_members_as_percent_of_their_mean_size": 8.3}}}, {"quantity": "the threshold at 0 K of dissociative ionisation, in eV", "methods_and_checks": ["A threshold is the least energy that an electron has to bring for the parts at rest, with no barrier or resonance calculated, and a negative one means that the step gives out energy. Single points in PySCF, in a triple-zeta basis with diffuse functions (quadruple zeta for CCSD(T)), on ωB97X-D3(BJ) structures, with a shared spin–orbit shift and, unless the value is vertical, zero-point energy. A member may never have been made. Each ion has the lowest form that any start reached. Other isomers weren't searched for, and may lie lower. The check that follows covers only the members that are marked as within it. On 16 measured thresholds of dissociative ionisation (of halomethanes, three hydrides and three carbonyls), ωB97M-V is off by a mean of 0.25 eV (2.1%), which passes the limit of 3% that was set beforehand, as do its trends."], "members": [{"member": "e⁻ + SiH3(vinyl) → SiH3⁺ + C2H3 + 2 e⁻ (X = H)", "ωB97M-V": 12.1, "PBE0-D3(BJ)": 12.16, "r²SCAN-D4": 12.09, "B2GP-PLYP-D3(BJ)": 12.08, "CCSD(T)": 12.17}, {"member": "e⁻ + SiMe3(vinyl) → SiMe3⁺ + C2H3 + 2 e⁻ (X = Me)", "ωB97M-V": 10.41, "PBE0-D3(BJ)": 10.35, "r²SCAN-D4": 10.25, "B2GP-PLYP-D3(BJ)": 10.42, "CCSD(T)": 10.56}, {"member": "e⁻ + Si(vinyl)F3 → SiF3⁺ + C2H3 + 2 e⁻ (X = F)", "ωB97M-V": 13.7, "PBE0-D3(BJ)": 13.7, "r²SCAN-D4": 13.54, "B2GP-PLYP-D3(BJ)": 13.7, "CCSD(T)": 13.72}, {"member": "e⁻ + Si(vinyl)Cl3 → SiCl3⁺ + C2H3 + 2 e⁻ (X = Cl)", "ωB97M-V": 12.11, "PBE0-D3(BJ)": 12.08, "r²SCAN-D4": 11.92, "B2GP-PLYP-D3(BJ)": 12.11, "CCSD(T)": 12.16}], "agreement": {"margin": 0.05, "all methods": {"on_each_member's_sign": {"agree": 4, "disagree": 0}, "on_each_pair's_order": {"agree": 5, "disagree": 0, "too_close_to_tell": 1}}, "PBE0-D3(BJ) against ωB97M-V": {"on_each_member's_sign": {"agree": 4, "disagree": 0}, "on_each_pair's_order": {"agree": 5, "disagree": 0, "too_close_to_tell": 1}, "mean_difference": -0.0075, "mean_absolute_difference_as_percent_of_the_mean_size": 0.3, "mean_absolute_difference_in_changes_between_members_as_percent_of_their_mean_size": 3.9}, "r²SCAN-D4 against ωB97M-V": {"on_each_member's_sign": {"agree": 4, "disagree": 0}, "on_each_pair's_order": {"agree": 5, "disagree": 0, "too_close_to_tell": 1}, "mean_difference": -0.13, "mean_absolute_difference_as_percent_of_the_mean_size": 1.1, "mean_absolute_difference_in_changes_between_members_as_percent_of_their_mean_size": 5.5}, "B2GP-PLYP-D3(BJ) against ωB97M-V": {"on_each_member's_sign": {"agree": 4, "disagree": 0}, "on_each_pair's_order": {"agree": 5, "disagree": 0, "too_close_to_tell": 1}, "mean_difference": -0.0025, "mean_absolute_difference_as_percent_of_the_mean_size": 0.1, "mean_absolute_difference_in_changes_between_members_as_percent_of_their_mean_size": 0.9}, "CCSD(T) against ωB97M-V": {"on_each_member's_sign": {"agree": 4, "disagree": 0}, "on_each_pair's_order": {"agree": 5, "disagree": 0, "too_close_to_tell": 1}, "mean_difference": 0.0725, "mean_absolute_difference_as_percent_of_the_mean_size": 0.6, "mean_absolute_difference_in_changes_between_members_as_percent_of_their_mean_size": 4.1}}}, {"quantity": "the threshold at 0 K of dissociative attachment, with the electron on what remains, in eV", "methods_and_checks": ["A threshold is the least energy that an electron has to bring for the parts at rest, with no barrier or resonance calculated, and a negative one means that the step gives out energy. Single points in PySCF, in a triple-zeta basis with diffuse functions (quadruple zeta for CCSD(T)), on ωB97X-D3(BJ) structures, with a shared spin–orbit shift and, unless the value is vertical, zero-point energy. A member may never have been made. Each ion has the lowest form that any start reached. Other isomers weren't searched for, and may lie lower. Thresholds of attachment aren't checked against measurements."], "members": [{"member": "e⁻ + SiH3(vinyl) → SiH3⁻ + C2H3 (X = H)", "ωB97M-V": 2.68, "PBE0-D3(BJ)": 2.62, "r²SCAN-D4": 2.48, "B2GP-PLYP-D3(BJ)": 2.82, "CCSD(T)": 2.7}, {"member": "e⁻ + SiMe3(vinyl) → SiMe3⁻ + C2H3 (X = Me)", "ωB97M-V": 3.44, "PBE0-D3(BJ)": 3.4, "r²SCAN-D4": 3.27, "B2GP-PLYP-D3(BJ)": 3.49, "CCSD(T)": 3.39}, {"member": "e⁻ + Si(vinyl)F3 → SiF3⁻ + C2H3 (X = F)", "ωB97M-V": 2.15, "PBE0-D3(BJ)": 2.17, "r²SCAN-D4": 2.13, "B2GP-PLYP-D3(BJ)": 2.28, "CCSD(T)": 2.26}, {"member": "e⁻ + Si(vinyl)Cl3 → SiCl3⁻ + C2H3 (X = Cl)", "ωB97M-V": 1.33, "PBE0-D3(BJ)": 1.34, "r²SCAN-D4": 1.25, "B2GP-PLYP-D3(BJ)": 1.43, "CCSD(T)": 1.41}], "agreement": {"margin": 0.05, "all methods": {"on_each_member's_sign": {"agree": 4, "disagree": 0}, "on_each_pair's_order": {"agree": 6, "disagree": 0}}, "PBE0-D3(BJ) against ωB97M-V": {"on_each_member's_sign": {"agree": 4, "disagree": 0}, "on_each_pair's_order": {"agree": 6, "disagree": 0}, "mean_difference": -0.0175, "mean_absolute_difference_as_percent_of_the_mean_size": 1.4, "mean_absolute_difference_in_changes_between_members_as_percent_of_their_mean_size": 4.2}, "r²SCAN-D4 against ωB97M-V": {"on_each_member's_sign": {"agree": 4, "disagree": 0}, "on_each_pair's_order": {"agree": 6, "disagree": 0}, "mean_difference": -0.118, "mean_absolute_difference_as_percent_of_the_mean_size": 4.9, "mean_absolute_difference_in_changes_between_members_as_percent_of_their_mean_size": 9.2}, "B2GP-PLYP-D3(BJ) against ωB97M-V": {"on_each_member's_sign": {"agree": 4, "disagree": 0}, "on_each_pair's_order": {"agree": 6, "disagree": 0}, "mean_difference": 0.105, "mean_absolute_difference_as_percent_of_the_mean_size": 4.4, "mean_absolute_difference_in_changes_between_members_as_percent_of_their_mean_size": 4.4}, "CCSD(T) against ωB97M-V": {"on_each_member's_sign": {"agree": 4, "disagree": 0}, "on_each_pair's_order": {"agree": 6, "disagree": 0}, "mean_difference": 0.04, "mean_absolute_difference_as_percent_of_the_mean_size": 2.7, "mean_absolute_difference_in_changes_between_members_as_percent_of_their_mean_size": 7.9}}}]}